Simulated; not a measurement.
{"formula": "Ni2GaO4", "space_group": "Fd-3m", "property": "surface energy and work function", "of": {"face": "(1 0 0)", "terminations": ["half a plane of Ga, with Ni2O4 at 1.02 Å beneath it as cut", "half a plane of Ga, with Ni2O4 at 1.02 Å beneath it as cut"]}, "method": {"name": "r²SCAN on a slab", "program": "dft", "known_error": "In our r²SCAN tests on four faces of Fe and Ni, work functions were 0.25 to 1.0 eV too low, and Fe's mean surface energy matched measurement; other magnets' are untested."}, "notes": ["The slab was started in the crystal's magnetic order, and no other was tried at the face.", "The surface stress is rough: in our test on one face of a metal, it went from 0.8 to 1.9 N/m with the mesh and the thickness.", "The moments are sizes, for each element's outermost atoms, however deep those lie. Each is within a sphere whose radius is about 0.4 of its atom's shortest bond, so a change in that bond at the face changes the value by that alone.", "The cut leaves half of one plane on each side, and a face that ends in a whole plane can have very different values.", "The cut breaks 11.9 Ni–O (1.99 Å) and 6.0 Ga–O (1.87 Å) bonds per nm², for the two new faces together.", "The slab's two sides end in the same planes, but their atoms may lie differently, so its energy and stress are their means, and any pair of numbers has one for each.", "The slab's atoms weren't shaken in DFT, so any distortion that orders the orbitals at the face may have been missed. In our tests with a U on six faces whose ions have a choice of orbitals, shaking lowered two surface energies, by 12 and 23%.", "The slab is bare and stoichiometric. A learned potential (PET-OMat) chose its cut and starting positions, from which r²SCAN relaxed it, with its middle held. A reconstruction may have been missed, and no other thickness was tried.", "The remaining notes are on the crystal's structure and ground state.", "Without a U, r²SCAN can turn an insulating oxide or halide with moments into a metal.", "r²SCAN can give a metal moments that are too large, or that the real one lacks, and can choose the wrong order."], "caution": "Some of these results are doubtful; see the notes after them.", "structure": {"origin_choice": 2, "cell": {"a": 8.191}, "sites": [["Ni", "16c", 0, 0, 0], ["Ga", "8b", 0.375, 0.375, 0.375], ["O", "32e", 0.2431, 0.2431, 0.2431]], "relaxed_in": "r²SCAN", "starting_structure": "a calculated one from the Open Quantum Materials Database", "slab": {"atoms": 84, "thickness_A": 12.3, "surface_cell": {"a": 5.79, "b": 11.58, "gamma": 90.0}}}, "values": {"mean_surface_energy_J_per_m2": 1.29, "work_function_eV": [5.62, 5.57], "mean_tensile_surface_stress_averaged_over_directions_N_per_m": 0.3, "outer_atoms_move_out_from_slab_middle_A": [{"Ga": -1.17}, {"Ga": -1.14}], "moment_within_spheres_of_topmost_atoms_μB": [{"Ni": {"least": 0.81, "greatest": 1.37}}, {"Ni": 1.11}], "their_moment_within_spheres_in_the_crystal_μB": [{"Ni": 1.33}, {"Ni": 1.33}]}, "ground_state": {"method": "r²SCAN", "program": "dft", "energy_above_hull_meV_per_atom": 15, "magnetic_order": "ferromagnetic"}, "notes_on_the_results": {"notes": ["Relaxing forms new Ga–O bonds of 1.98 Å in place of severed ones.", "It moves Ga atoms by up to 1.2 Å, so the values are of a face that has rearranged, and may no longer end as it was cut.", "In r²SCAN+U (U = 2.4 eV on Ni) the crystal is a metal. Here it's relaxed and cut without the U, which our slabs keep only for closed shells, or for magnets with a clear gap. The slab's d or f electrons may still have settled in other orbitals than the crystal's, which isn't checked directly.", "Another cut of this face gives 1.32 J/m², as the mean of its two sides.", "Another cut of this face gives 1.27 J/m².", "The remaining notes are on the crystal's structure and ground state.", "Learned potentials relaxed some other structures of this formula and put them higher, and DFT didn't calculate them, so one may still be lower."]}, "run_times": {"this_property": ["The learned potential PET-OMat, first guess at the structure, which DFT may not use (14 atoms): 9 s on 4 vCPUs (AMD EPYC).", "The learned potential PET-OMat, screening and relaxations of candidate slabs, 4 runs: from 78 s (at most 96 atoms, 1 face) to 3.7 min (at most 134 atoms, 2 faces) on 16 vCPUs, summing to 11 min.", "r²SCAN relaxation in a fixed cell, 5 runs (spin-polarised, cell with vacuum): from 75 s (42 atoms, 49 k-points, 6 steps) to 4.9 min (84 atoms, 25 k-points, 7 steps) on 16 vCPUs, summing to 17 min.", "r²SCAN single point, 9 runs (spin-polarised): from 64 s (14 atoms, 1,400 k-points) to 6.5 min (84 atoms, 60 k-points, cell with vacuum) on 16 vCPUs, summing to 34 min.", "r²SCAN single point (14 atoms, 1,600 k-points, spin-polarised): 2.0 min on 4 vCPUs (Intel Xeon 6975P-C).", "r²SCAN single point (56 atoms, 70 k-points, spin-polarised, cell with vacuum): 7 s on one H100 GPU.", "r²SCAN single point, 2 runs (spin-polarised): 1.8 min (14 atoms, 1,610 k-points) and 3.6 min (56 atoms, 70 k-points, cell with vacuum) on 16 vCPUs (AMD EPYC).", "r²SCAN relaxation in a fixed cell, 2 runs (56 atoms, 35 k-points, spin-polarised, cell with vacuum): 2.5 min (6 steps) and 3.7 min (9 steps) on 16 vCPUs.", "Together these used 20 vCPU-hours and 7 s of an H100.", "These runs were for 7 cuts of its faces together."]}}